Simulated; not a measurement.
{"material": "amorphous SiO₂/largely crystalline HfO₂ with an oxide layer of Cs, at 3.6×10¹⁴ cations/cm²", "family": "thinner and thicker dipole layers between amorphous silica and largely crystalline hafnia", "design": {"dopant": "Cs", "codopant": null, "share": 50, "cations": 4}, "added_cations_1e14_per_cm2": {"Cs": 3.63}, "method": "Learned potentials made this structure. NEP89 quenched the two films, and PET-MAD relaxed them, and then, with every mass set to 25 u, melted the middle of the stack at 5000 K, held it at 3200 K for 4.5 ps, cooled it to 1400 K in 9 ps and then to 100 K, and relaxed it. r²SCAN at 500 eV (PAW, Γ point, dipole correction) then relaxed it for up to 12 steps, towards 0.12 eV/Å. Atoms tagged 0 stayed where the potentials put them, and those tagged 2 moved as one body. The undoped stacks' and crystalline oxides' values were calculated beforehand in the DFT code, with the same PAW files. A threshold shift is the vacuum step of a blank, which is the same stack with a layer of HfO₂, less this stack's. The blank's layer has as many cations as this one. What HSE06 adds to the blank is taken from a blank with eight. No cell was tested for whether bonds still join the silica to the hafnia.", "check_against_measurements": "At this dose the method failed its check. With La, Al and Y, mean shifts from the blank were 0.165 V off, where predicting no shift gives 0.166, though the three came out in the measured order. From the stack with no layer, which wasn't the check's zero, they were 0.05 V off. The measured values were interpolated or scaled from other doses, and the other elements and quantities are unchecked at this one. No measured shift was compared for Cs.", "limits": "There is no silicon channel, gate metal or fixed charge, and the layer was put at the interface by hand. The potentials have no explicit long-range electrostatics. PET-MAD's energies favour large dipoles more than r²SCAN's do, so it probably exaggerates differences between layers. The slab's free faces can set its gap. The melt's height is fixed by an assumed volume for each oxide, which the added thickness mostly repeats.", "note": "This is one small glass. Its step scatters from glass to glass by 0.6 to 1.2 V, depending on the layer, so only the mean of many is a prediction. A state's shares are as the DFT code divides it among the atoms, and another division would give other shares.", "zero_of_the_shifts": "The blank only adds HfO₂ to HfO₂, which should shift nothing, yet its vacuum step lies 0.21 ± 0.05 V from that of the stack with no layer, for an unknown cause. So the zero of these shifts is unsure by about that much, and those from the blank were mostly more negative than the measured ones.", "threshold_shift_of_all_cells_V": {"mean": -1.535, "standard_error": 0.116, "cells": 126, "mean_from_the_stack_with_no_layer": -1.317}, "r2SCAN": {"vacuum_step_hafnia_less_silica_eV": 3.007, "slab_gap_eV": 0.979, "highest_filled_state_shares": {"Si": 0.0, "O": 0.93, "Hf": 0.04, "Cs": 0.03}, "lowest_empty_state_shares": {"Si": 0.26, "O": 0.72, "Hf": 0.0, "Cs": 0.01}, "threshold_shift_V": -4.539, "largest_force_left_eV_per_angstrom": 0.081, "dopants": {"Cs": {"effective_coordination_number": 3.5, "oxygen_bond_angstrom": 2.838, "share_of_its_oxygens_on_Si": 0.17, "share_of_its_oxygens_on_Hf": 0.83}}, "Si_O_Si_bridges": 48, "oxygens_on_one_Si": 0, "O_O_bonds": 0}, "structure_from_the_learned_potentials": {"cell_angstrom": [10.5, 10.5, 29.0], "elements": "Si O O Si O O O O O O O O O O Si O O O O Si O Si O Si O O O Si O O Si O Si Si O O O O O Si O O Si Si Si Si Si O O O O O O Si Si O O O Si Si Si Si O O O O O O Si Si O O O O Hf O O Hf Hf O O Hf O O O O O Hf Hf O O Hf Hf O O Hf O O O O O Hf O O O Hf Hf Hf O O Hf O O O Hf O O O O O O O O Hf O Hf Hf Hf Hf O O O O O O O O Hf Hf Hf Hf O O O Cs Cs Cs Cs O O", "tags": "100111110011010010000000101011011001100100010100000110010011110011111001221221222221111112221121211121212221121212221122112211212111221212221111111111", "positions_angstrom": [[5.385, 5.205, 10.082], [6.033, 1.217, 6.516], [3.886, 8.082, 8.831], [3.212, 4.316, 11.92], [1.317, 1.14, 12.206], [0.211, 6.642, 11.99], [10.291, 0.381, 10.048], [6.756, 4.528, 10.684], [4.447, 2.524, 8.242], [1.002, 2.716, 5.479], [3.382, 2.846, 12.62], [7.594, 2.187, 11.494], [8.086, 0.843, 8.201], [1.326, 7.86, 9.868], [3.244, 1.565, 8.772], [6.092, 9.52, 8.048], [1.586, 4.467, 11.861], [9.304, 9.105, 8.25], [6.905, 5.936, 6.244], [1.547, 9.244, 6.082], [5.449, 5.414, 8.494], [9.769, 4.477, 8.711], [0.288, 3.91, 7.611], [2.596, 6.413, 6.205], [6.531, 0.013, 12.605], [10.462, 9.365, 5.803], [7.914, 10.136, 10.439], [6.982, 0.121, 7.218], [3.874, 5.537, 12.819], [4.041, 4.358, 10.523], [2.14, 1.703, 6.093], [9.261, 4.34, 11.841], [4.224, 7.01, 12.141], [4.805, 9.402, 9.019], [7.857, 9.764, 6.149], [8.857, 3.364, 9.483], [2.728, 7.617, 11.965], [8.753, 5.523, 8.021], [1.642, 5.239, 5.607], [2.881, 1.465, 11.896], [5.622, 3.816, 6.343], [9.032, 7.354, 6.186], [8.516, 5.862, 6.457], [7.798, 0.588, 11.743], [4.952, 2.414, 6.691], [0.123, 0.187, 11.651], [9.152, 8.893, 6.615], [4.192, 6.049, 6.186], [2.104, 0.169, 5.541], [2.278, 7.878, 5.5], [9.487, 4.816, 5.596], [2.897, 1.785, 10.32], [0.597, 9.185, 12.016], [5.515, 5.344, 6.858], [2.284, 7.912, 8.583], [5.228, 9.541, 10.56], [2.138, 6.531, 7.76], [2.01, 1.713, 7.73], [8.958, 10.376, 9.195], [1.207, 7.811, 11.456], [0.154, 5.118, 11.419], [8.089, 3.618, 10.887], [3.814, 0.082, 8.609], [1.738, 9.137, 7.686], [0.168, 5.217, 9.824], [9.248, 0.47, 12.499], [5.166, 6.629, 10.872], [3.847, 0.258, 12.406], [5.137, 9.786, 12.136], [0.465, 4.179, 6.021], [3.65, 2.209, 5.744], [4.972, 8.302, 12.841], [7.278, 10.089, 23.455], [2.031, 3.078, 23.472], [7.478, 8.307, 19.354], [2.031, 10.082, 23.46], [4.474, 6.575, 23.521], [2.384, 8.371, 19.328], [5.903, 3.078, 21.981], [9.718, 3.082, 23.518], [7.278, 3.085, 23.448], [0.658, 10.083, 21.988], [9.72, 6.585, 23.512], [8.964, 1.324, 17.76], [8.987, 4.847, 17.794], [8.973, 8.323, 17.766], [0.874, 3.1, 19.845], [4.877, 3.085, 18.377], [7.5, 4.874, 19.347], [2.03, 6.585, 23.471], [4.474, 3.072, 23.516], [0.66, 3.084, 21.997], [2.32, 4.839, 19.374], [0.939, 4.83, 17.844], [10.043, 4.832, 21.703], [4.944, 10.119, 17.866], [2.067, 8.33, 21.509], [0.886, 10.089, 19.848], [6.203, 8.245, 17.844], [3.417, 3.073, 19.794], [7.315, 8.332, 21.504], [10.137, 6.589, 18.278], [10.041, 8.334, 21.697], [0.883, 6.563, 19.852], [2.07, 4.835, 21.516], [8.573, 8.333, 23.086], [3.322, 1.325, 23.094], [7.551, 1.302, 19.377], [3.384, 6.575, 19.445], [7.316, 4.84, 21.5], [2.345, 1.325, 19.344], [4.474, 10.075, 23.519], [0.938, 8.349, 17.853], [9.72, 10.083, 23.512], [8.57, 1.333, 23.083], [7.314, 1.333, 21.497], [3.406, 10.133, 19.551], [6.199, 6.554, 19.835], [10.042, 1.336, 21.699], [4.787, 1.326, 21.697], [3.69, 8.426, 17.778], [6.173, 4.734, 17.854], [4.792, 4.829, 21.706], [3.322, 8.325, 23.094], [6.182, 3.105, 19.917], [4.824, 6.573, 17.819], [8.57, 4.832, 23.086], [10.147, 10.079, 18.268], [5.904, 10.078, 21.986], [8.707, 10.067, 19.632], [6.222, 1.49, 17.911], [4.568, 6.543, 15.942], [2.066, 1.337, 21.509], [4.79, 8.326, 21.703], [8.667, 3.08, 19.632], [7.28, 6.584, 23.465], [8.701, 6.592, 19.644], [0.661, 6.583, 21.994], [5.909, 6.579, 21.991], [3.326, 4.826, 23.099], [10.121, 3.085, 18.279], [3.67, 4.651, 17.841], [5.202, 10.161, 15.978], [0.913, 1.337, 17.866], [7.044, 7.937, 15.206], [7.056, 1.727, 15.305], [2.574, 4.427, 15.404], [2.728, 8.818, 15.233], [6.202, 10.084, 19.767], [3.711, 1.478, 17.788]]}, "structure_after_r2SCAN": {"cell_angstrom": [10.5, 10.5, 29.0], "elements": "Si O O Si O O O O O O O O O O Si O O O O Si O Si O Si O O O Si O O Si O Si Si O O O O O Si O O Si Si Si Si Si O O O O O O Si Si O O O Si Si Si Si O O O O O O Si Si O O O O Hf O O Hf Hf O O Hf O O O O O Hf Hf O O Hf Hf O O Hf O O O O O Hf O O O Hf Hf Hf O O Hf O O O Hf O O O O O O O O Hf O Hf Hf Hf Hf O O O O O O O O Hf Hf Hf Hf O O O Cs Cs Cs Cs O O", "tags": "100111110011010010000000101011011001100100010100000110010011110011111001221221222221111112221121211121212221121212221122112211212111221212221111111111", "positions_angstrom": [[5.394, 5.212, 10.108], [6.033, 1.217, 6.516], [3.886, 8.082, 8.831], [3.23, 4.318, 11.959], [1.306, 1.164, 12.196], [0.245, 6.627, 11.99], [10.287, 0.39, 10.046], [6.784, 4.535, 10.65], [4.447, 2.524, 8.242], [1.002, 2.716, 5.479], [3.401, 2.838, 12.621], [7.594, 2.179, 11.448], [8.086, 0.843, 8.201], [1.325, 7.855, 9.856], [3.244, 1.565, 8.772], [6.092, 9.52, 8.048], [1.606, 4.444, 11.82], [9.304, 9.105, 8.25], [6.905, 5.936, 6.244], [1.547, 9.244, 6.082], [5.449, 5.414, 8.494], [9.769, 4.477, 8.711], [0.288, 3.91, 7.611], [2.596, 6.413, 6.205], [6.511, 0.03, 12.595], [10.462, 9.365, 5.803], [7.91, 10.137, 10.442], [6.982, 0.121, 7.218], [3.876, 5.546, 12.842], [4.063, 4.358, 10.547], [2.14, 1.703, 6.093], [9.282, 4.321, 11.821], [4.232, 7.014, 12.175], [4.805, 9.402, 9.019], [7.857, 9.764, 6.149], [8.861, 3.36, 9.459], [2.751, 7.622, 11.915], [8.753, 5.523, 8.021], [1.642, 5.239, 5.607], [2.874, 1.475, 11.901], [5.622, 3.816, 6.343], [9.032, 7.354, 6.186], [8.516, 5.862, 6.457], [7.789, 0.59, 11.762], [4.952, 2.414, 6.691], [0.12, 0.197, 11.665], [9.152, 8.893, 6.615], [4.192, 6.049, 6.186], [2.104, 0.169, 5.541], [2.278, 7.878, 5.5], [9.487, 4.816, 5.596], [2.883, 1.79, 10.306], [0.596, 9.19, 11.978], [5.515, 5.344, 6.858], [2.284, 7.912, 8.583], [5.234, 9.532, 10.552], [2.138, 6.531, 7.76], [2.01, 1.713, 7.73], [8.956, 10.379, 9.216], [1.222, 7.811, 11.459], [0.176, 5.109, 11.417], [8.104, 3.61, 10.881], [3.814, 0.082, 8.609], [1.738, 9.137, 7.686], [0.164, 5.222, 9.813], [9.242, 0.474, 12.496], [5.179, 6.63, 10.893], [3.83, 0.248, 12.357], [5.126, 9.782, 12.143], [0.465, 4.179, 6.021], [3.65, 2.209, 5.744], [4.974, 8.312, 12.853], [7.103, 10.215, 23.692], [1.855, 3.204, 23.709], [7.303, 8.436, 19.599], [1.855, 10.209, 23.697], [4.298, 6.701, 23.758], [2.188, 8.495, 19.571], [5.727, 3.204, 22.218], [9.542, 3.208, 23.755], [7.102, 3.212, 23.685], [0.482, 10.21, 22.225], [9.544, 6.711, 23.749], [8.763, 1.445, 17.976], [8.789, 4.978, 18.029], [8.778, 8.451, 17.993], [0.71, 3.236, 20.06], [4.684, 3.212, 18.622], [7.316, 4.996, 19.588], [1.855, 6.711, 23.708], [4.298, 3.199, 23.753], [0.484, 3.21, 22.234], [2.126, 4.965, 19.614], [0.75, 4.967, 18.057], [9.867, 4.959, 21.94], [4.754, 10.244, 18.143], [1.891, 8.457, 21.745], [0.729, 10.209, 20.071], [6.018, 8.375, 18.081], [3.245, 3.205, 20.027], [7.139, 8.458, 21.74], [9.945, 6.716, 18.529], [9.866, 8.46, 21.934], [0.719, 6.692, 20.073], [1.894, 4.962, 21.752], [8.397, 8.459, 23.322], [3.147, 1.452, 23.33], [7.369, 1.432, 19.622], [3.212, 6.7, 19.678], [7.141, 4.967, 21.736], [2.157, 1.456, 19.586], [4.298, 10.202, 23.756], [0.754, 8.472, 18.076], [9.544, 10.209, 23.748], [8.394, 1.459, 23.319], [7.138, 1.46, 21.734], [3.244, 10.261, 19.764], [6.009, 6.679, 20.031], [9.866, 1.462, 21.935], [4.611, 1.452, 21.934], [3.501, 8.542, 18.009], [5.983, 4.856, 18.085], [4.616, 4.955, 21.943], [3.147, 8.451, 23.331], [6.013, 3.229, 20.137], [4.65, 6.691, 18.1], [8.394, 4.959, 23.322], [9.961, 10.204, 18.518], [5.728, 10.205, 22.223], [8.531, 10.198, 19.876], [6.028, 1.609, 18.148], [4.434, 6.661, 16.169], [1.891, 1.464, 21.746], [4.614, 8.453, 21.94], [8.496, 3.202, 19.864], [7.104, 6.71, 23.701], [8.52, 6.72, 19.888], [0.485, 6.71, 22.231], [5.733, 6.705, 22.228], [3.15, 4.952, 23.336], [9.935, 3.212, 18.521], [3.47, 4.78, 18.057], [5.016, 10.278, 16.206], [0.719, 1.459, 18.106], [6.88, 8.084, 15.54], [6.903, 1.783, 15.644], [2.415, 4.693, 15.65], [2.662, 8.884, 15.5], [6.021, 10.21, 19.975], [3.516, 1.608, 18.014]]}, "run_times": ["melt and quench of 2 cells with the learned potential PET-MAD, 64 runs (150 atoms): 2,106 to 4,467 s each on 4 vCPUs (AMD EPYC, Intel Xeon).", "r²SCAN relaxation, 127 runs (150 atoms): 109 to 1,030 s each on 16 vCPUs (AMD EPYC, Intel Xeon).", "HSE06 single point, 4 runs (150 atoms): 405 to 669 s each on 16 vCPUs (AMD EPYC, Intel Xeon)."]}